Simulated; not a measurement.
{"formula": "Sr2InBi4", "space_group": "P-4m2", "property": "optical response and colour of a metal", "method": {"name": "r²SCAN+rVV10", "program": "dft", "known_error": "In our tests on 21 metals, its reflectance near 633 nm missed the measured one by 4 percentage points in the median, but by 19 to 28 in copper, TiN and AuAl₂, and in an earlier test by 38 in VN."}, "notes": ["The spectrum is that of independent particles, without local fields or spin–orbit coupling. The free electrons' damping isn't calculated, but taken as 0.1 eV. The transitions between bands are smeared by 0.1 eV, and their lifetimes, which would smooth peaks and dips, are left out.", "A reflectance is a flat surface's at normal incidence, and the colour is that of its mirror reflection in daylight. They and ε are means over polarisations. The film is free-standing and has that mean ε, and the sunlight is AM1.5G. The sphere is far smaller than the wavelength, and a value for a range is a mean over photon energy. The dip is the lowest clear local minimum from 390 to 750 nm, and its place is only rough.", "The lowest plasmon is taken as the first energy at which ε₁ rises through zero with an ε₂ under 2, or under 5 if that zero is sharp. The strongest peak of energy loss can lie far higher."], "caution": "The crystal's structure or ground state is in some doubt; see the notes after the results.", "values": {"unscreened_plasma_energy_of_free_electrons_eV": 3.93, "least_unscreened_plasma_energy_over_polarisations_eV": 0.89, "polarisation_of_plasmon_and_onset": "across c", "lowest_plasmon_eV": 1.91, "interband_onset_eV": null, "width_of_clear_window_above_plasmon_eV": 0.0, "reflectance_percent": {"450 nm": 47, "550 nm": 36, "633 nm": 30, "650 nm": 32}, "permittivity_at_633_nm": {"ε1": 5.5, "ε2": 5.8}, "dip_in_reflectance": {"wavelength_nm": 620, "reflectance_percent": 29}, "interband_ε2": {"0.5 eV": 36, "0.75 eV": 12, "1 eV": 4.1, "1.25 eV": 5.4, "1.5 eV": 5.2, "2 eV": 6.1, "3 eV": 11, "5 eV": 6.9}, "colour_CIELAB": {"L*": 67, "a*": -3, "b*": -12, "C*": 13}, "sunlight_absorbed_by_an_opaque_piece_percent": 46, "daylight_through_a_10_nm_film_percent": 41, "width_of_hyperbolic_range_eV": 0.92, "absorption_of_a_small_sphere_in_water_um2_per_um3": {"400 to 700 nm": 17, "700 to 1350 nm": 8.7}, "mean_interband_ε2_from_800_to_2500_nm": 9.2}, "structure": {"cell": {"a": 4.54, "c": 11.791}, "sites": [["Sr", "2g", 0, 0.5, 0.2605], ["In", "1a", 0, 0, 0], ["Bi", "1c", 0.5, 0.5, 0.5], ["Bi", "1d", 0, 0, 0.5], ["Bi", "2g", 0, 0.5, 0.8423]], "relaxed_in": "r²SCAN+rVV10", "starting_structure": "a calculated one from the Alexandria database"}, "ground_state": {"method": "r²SCAN+rVV10", "program": "dft", "energy_above_hull_meV_per_atom": 67, "magnetic_order": "none"}, "notes_on_the_results": {"notes": ["The free electrons' plasma energy is 3.93 eV (4.8 across c and 0.9 along c). The plasmon is given for light polarised across c, where the crystal conducts best. With the transitions between bands, the lowest plasmon lies at 1.91 eV, where that polarisation's ε₁ rises through zero and ε₂, with the free electrons' part, is 4.3. With such a loss a zero counts only if its width is under a fifth of its energy, and this one's width is 0.36 eV. By axis, the lowest plasmons are: 1.91 eV across c and none under 8 eV (a zero at 3.79 eV is too damped) along c.", "Up to 8 eV, the mean ε₂ of the transitions between bands has local peaks of 6.7 at 1.4 eV, 16 at 2.6 eV and 15 at 3.3 eV. For light polarised across c, the ε₂ of the transitions between bands is already over 1 at 0.3 eV, the lowest energy that is looked at, so no onset is given. It is over 1 at the plasmon, so no clear window, in which it would stay under 1, opens there.", "At 633 nm, by axis, ε is 1.1 + 4.5i across c and 14 + 8.4i along c. Depending on the polarisation, it reflects 25% across c and 38% along c, a contrast of 13 points.", "Between 0.5 and 5 eV, a small sphere of it in water absorbs with its most prominent peak at 1.78 eV, where its cross-section for each volume is 33 μm² per μm³ and ε is −3.2 + 4.0i for the polarisation that absorbs most. By 5 eV that cross-section has risen further, to 73. The sphere's plasmon needs ε₁ near −3.5 and a small ε₂.", "From 0.82 eV to 1.74 eV the crystal is hyperbolic: ε₁ is negative for one polarisation and positive for another, and in both larger in size than ε₂. The loss matters least at 1.08 eV, where ε is −29 + 6.0i across c and 12 + 3.2i along c. Its lower end is set by the positive ε₁, and just beyond it ε is 6.6 + 6.6i along c. Its upper end is set by the negative ε₁, and just beyond it ε is −4.0 + 4.1i across c.", "The remaining notes are on the crystal's structure and ground state.", "Spin–orbit coupling takes the ground state's density of states at the Fermi level from 0.62 to 0.42 per eV per atom. So large a change may come from a sharp peak, and is then unreliable."]}, "run_times": {"this_property": ["r²SCAN+rVV10 single point with independent-particle optics (7 atoms, 256 k-points, 128-point k-mesh for the optics, 122 bands, k·p interpolation between the k-points): 74 s on 4 vCPUs (Intel Xeon)."]}}